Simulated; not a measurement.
{"formula": "C6H18FeHgN4Sb2Se5", "space_group": "P-1", "property": "relaxed structure and formation energy", "method": {"name": "r²SCAN+rVV10", "program": "dft", "known_error": "On molecular and organic crystals with hydrogen in our tests, none with a Hubbard U, it put 14 formation energies 0.1 eV per atom below their measured enthalpies, and made volumes 5% too small, on average. Its competing phases and elements may have used any of our builds. Put on one zero, their energies agreed within 0.13 meV per atom in nine of ten, but about one magnetic run in fifty ended in another state."}, "notes": ["The values with spin–orbit coupling rest on a further run, with no atom moved and the spins started along c. All the others leave it out.", "The hull is built from a list of measured and predicted phases of these elements, in the same method. Most of those were relaxed by a learned potential and then loosely by DFT, which in a few left the potential's cell as it was.", "In our tests the cohesive energies of 22 transition metals missed by 0.4 eV per atom on average, and a compound carries its elements' errors in proportion.", "The formation energy leaves out zero-point energy, which matters with so much hydrogen, and in our tests those of compounds rich in N–H bonds lay 0.06 to 0.19 eV per atom below their measured enthalpies.", "An organic compound can lie far above the hull and still keep, since its bonds change only over high barriers.", "The groups are judged by their atoms' distances, and leave out bonds to metals.", "A label such as N1 counts that element's sites, in the structure's order.", "Our list of phases has no other structure of this formula, so none was compared.", "Without a U, the gap in r²SCAN+rVV10 of a compound with moments on an open d shell can be several times too narrow.", "r²SCAN+rVV10 can choose the wrong magnetic order, or give one to a crystal that really has none."], "values": {"formation_energy_eV_per_atom": -0.21, "energy_above_hull_meV_per_atom": 80, "cohesive_energy_eV_per_atom": 3.78, "band_gap_eV": 1.06, "gap_is_direct": true, "least_direct_gap_eV": 1.06, "density_g_per_cm3": 3.77, "volume_Å3_per_atom": 12.38, "magnetic_order": "antiferromagnetic", "kind_of_order_is_decided_in_this_method": true, "net_moment_μB_per_formula_unit": 0.0, "formation_energy_with_spin_orbit_eV_per_atom": -0.21, "band_gap_with_spin_orbit_eV": 1.06, "covalent_groups_of_non_metals_per_formula_unit": {"C6H18N4": 1}, "dimensions_of_bonding": 2, "is_polar": false, "nearest_neighbours_Å": {"N–H": 1.02, "H–C": 1.09, "N–C": 1.47, "N–Fe": 2.09, "Fe–Se": 2.5, "H–Se": 2.53, "Sb–Se": 2.56, "Hg–Se": 2.61}, "neighbours": {"N1, N2 and N4": "2 H at 1.02 to 1.03 Å (106 to 107° apart), 1 C at 1.48 Å and 1 Fe at 2.09 to 2.12 Å (C–N–Fe 110 to 113°)", "N3": "3 C at 1.47 Å and 1 Fe at 2.30 Å", "H1, H4, H6, H7, H8, H9, H10, H12, H13, H14, H15 and H17": "1 C at 1.09 to 1.10 Å", "H2, H3, H5, H16 and H18": "1 N at 1.02 to 1.03 Å, facing 1 Se at 2.53 to 2.74 Å (N–H···Se 149 to 160°)", "H11": "1 N at 1.02 Å, facing 1 Se at 3.24 Å (N–H···Se 119°, beyond van der Waals contact)", "Hg": "4 Se at 2.61 to 2.84 Å [HgSe₄, with angles of 88 to 129°]", "Fe": "4 N (1 at 2.09, 2 at 2.12 and 1 at 2.30 Å) and 1 Se at 2.50 Å [FeN₄Se trigonal bipyramid]", "Sb1": "3 Se (1 at 2.56, 1 at 2.59 and 1 at 2.61 Å) [SbSe₃ trigonal pyramid]", "Sb2": "4 Se at 2.59 to 2.99 Å [SbSe₄, with angles of 86 to 168°; 1 more Se at 3.50 Å]", "C1, C2, C3, C4, C5 and C6": "2 H at 1.09 to 1.10 Å (107 to 108° apart), 1 N at 1.47 to 1.48 Å and 1 C at 1.51 to 1.52 Å (N–C–C 109 to 110°)", "Se1": "2 Sb at 2.61 and 2.83 Å and 1 Hg at 2.84 Å", "Se2 and Se5": "1 Sb at 2.56 to 2.59 Å and 1 Hg at 2.61 to 2.65 Å (Sb–Se–Hg 95 to 103°)", "Se3": "1 Fe at 2.50 Å and 2 Sb at 2.60 and 2.99 Å", "Se4": "1 H at 2.53 Å (bonded to another atom), 1 Sb at 2.59 Å and 1 Hg at 2.73 Å (Sb–Se–Hg 87°)"}, "shortest_distances_of_other_pairs_Å": {"Hg–Sb": 3.66}, "lowest_mixture_of_other_formulas": [{"formula": "NH3", "space_group": "P2_13", "share_of_atoms": 0.324, "formation_energy_eV_per_atom": -0.365, "structure_is_from": "the Materials Project"}, {"formula": "NH4FeSe2", "space_group": "C2/m", "share_of_atoms": 0.216, "formation_energy_eV_per_atom": -0.411, "structure_is_from": "our own calculations"}, {"formula": "CH4", "space_group": "I-43m", "share_of_atoms": 0.169, "formation_energy_eV_per_atom": -0.258, "structure_is_from": "the Materials Project"}, {"formula": "C", "share_of_atoms": 0.128}, {"formula": "Sb2Se3", "space_group": "Pnma", "share_of_atoms": 0.09, "formation_energy_eV_per_atom": -0.289, "structure_is_from": "the Materials Project"}, {"formula": "HgSe", "space_group": "P3_221", "share_of_atoms": 0.054, "formation_energy_eV_per_atom": -0.254, "structure_is_from": "the Materials Project"}, {"formula": "Sb", "share_of_atoms": 0.018}], "energy_above_that_mixture_meV_per_atom": 80}, "measured": ["Measured at an unlisted temperature: a = 7.528 Å, b = 10.733 Å, c = 12.598 Å, α = 69.49°, β = 78.66° and γ = 86.61° (Wang et al., Dalton Transactions, 2012; COD 7019154). The relaxed volume is 2.0% smaller. In the measured cell, the relaxed fractional coordinates put every atom but H within 0.17 Å of its measured place, and every H within 0.27 Å. A measured place of H is often rough, above all where it was found with X-rays, which hardly see H and put it too near the atom that it is bonded to.", "Measured: volume 12.63 Å³/atom (296 K, diffraction)."], "structure": {"cell": {"a": 7.475, "b": 10.574, "c": 12.613, "alpha": 69.1, "beta": 79.83, "gamma": 88.03}, "sites": [["N", "2i", 0.0069, 0.2652, 0.2767], ["N", "2i", 0.1735, 0.9574, 0.2362], ["N", "2i", 0.2125, 0.2252, 0.0806], ["N", "2i", 0.4811, 0.2258, 0.2086], ["H", "2i", -0.0053, 0.1133, 0.0711], ["H", "2i", 0.0384, 0.9294, 0.265], ["H", "2i", 0.0522, 0.3514, 0.2845], ["H", "2i", 0.0366, 0.3661, -0.0143], ["H", "2i", 0.0928, 0.777, 0.6532], ["H", "2i", 0.1465, 0.7848, 0.8264], ["H", "2i", 0.1577, 0.612, 0.8403], ["H", "2i", 0.1597, 0.903, 0.0901], ["H", "2i", 0.1637, 0.4263, 0.0651], ["H", "2i", 0.1769, 0.143, 0.9538], ["H", "2i", 0.2451, 0.8774, 0.2789], ["H", "2i", 0.3644, 0.9821, 0.088], ["H", "2i", 0.3637, 0.6463, 0.9522], ["H", "2i", 0.3997, 0.3468, 0.9332], ["H", "2i", 0.4319, 0.4184, 0.0996], ["H", "2i", 0.4312, 0.8512, 0.79], ["H", "2i", 0.4724, 0.1847, 0.0085], ["H", "2i", 0.4805, 0.7287, 0.7394], ["Hg", "2i", 0.1599, 0.3333, 0.72], ["Fe", "2i", 0.219, 0.1321, 0.2748], ["Sb", "2i", 0.2985, 0.5732, 0.3777], ["Sb", "2i", 0.4274, 0.1709, 0.5342], ["C", "2i", 0.0671, 0.6975, 0.8312], ["C", "2i", 0.0884, 0.3384, 0.0672], ["C", "2i", 0.143, 0.1189, 0.0473], ["C", "2i", 0.2165, 0.9832, 0.1112], ["C", "2i", 0.3988, 0.2714, 0.0199], ["C", "2i", 0.495, 0.3269, 0.091], ["Se", "2i", 0.127, 0.3421, 0.4966], ["Se", "2i", 0.164, 0.6143, 0.1924], ["Se", "2i", 0.252, 0.0028, 0.4785], ["Se", "2i", 0.3176, 0.0887, 0.7555], ["Se", "2i", 0.4027, 0.5267, 0.6858]], "relaxed_in": "r²SCAN+rVV10", "before_relaxation": {"source": "a measured one from the Crystallography Open Database", "space_group": "P-1", "cell": {"a": 7.528, "b": 10.733, "c": 12.598, "alpha": 69.49, "beta": 78.66, "gamma": 86.61}, "sites": [["N", "2i", 0.0069, 0.2681, 0.2792], ["N", "2i", 0.1598, 0.9571, 0.247], ["N", "2i", 0.2135, 0.2147, 0.0876], ["N", "2i", 0.4781, 0.2216, 0.2123], ["H", "2i", 0.0107, 0.1098, 0.0714], ["H", "2i", 0.041, 0.9357, 0.2714], ["H", "2i", 0.0469, 0.3415, 0.2876], ["H", "2i", 0.0469, 0.3484, 0.0003], ["H", "2i", 0.0817, 0.7701, 0.6601], ["H", "2i", 0.1376, 0.769, 0.827], ["H", "2i", 0.1386, 0.6181, 0.8393], ["H", "2i", 0.1526, 0.9061, 0.1077], ["H", "2i", 0.159, 0.4076, 0.0646], ["H", "2i", 0.1825, 0.1266, 0.9735], ["H", "2i", 0.2233, 0.8885, 0.2863], ["H", "2i", 0.3385, 0.9711, 0.1004], ["H", "2i", 0.3806, 0.6683, 0.9428], ["H", "2i", 0.3981, 0.323, 0.9484], ["H", "2i", 0.4364, 0.3977, 0.0929], ["H", "2i", 0.438, 0.8418, 0.7879], ["H", "2i", 0.469, 0.1809, 0.0127], ["H", "2i", 0.4977, 0.7365, 0.741], ["Hg", "2i", 0.1673, 0.343, 0.7141], ["Fe", "2i", 0.2168, 0.1293, 0.2804], ["Sb", "2i", 0.297, 0.5771, 0.3741], ["Sb", "2i", 0.4297, 0.1747, 0.5293], ["C", "2i", 0.0637, 0.6965, 0.8297], ["C", "2i", 0.092, 0.3299, 0.0712], ["C", "2i", 0.1421, 0.1093, 0.0554], ["C", "2i", 0.2082, 0.9757, 0.123], ["C", "2i", 0.4017, 0.2568, 0.0237], ["C", "2i", 0.4926, 0.3141, 0.0927], ["Se", "2i", 0.1374, 0.3499, 0.4938], ["Se", "2i", 0.1573, 0.6138, 0.1948], ["Se", "2i", 0.2485, 0.0077, 0.4883], ["Se", "2i", 0.3295, 0.1022, 0.7485], ["Se", "2i", 0.4049, 0.5192, 0.6945]]}}, "notes_on_the_results": {"notes": ["DFT reaches this structure both by itself and after a learned potential has taken the relaxation's first steps. No distortion of lower symmetry was looked for, except any that an order of spins or orbitals brings, so the crystal may be unstable against one.", "Through its 4 Se, Hg shares an edge with 1 Sb, and corners with 3 Sb. Through its 4 N and 1 Se, Fe shares corners with 2 Sb. Through its 3 Se, Sb1 shares corners with 3 Hg and 1 Sb (Sb–Se–Sb 100°). Through its 4 Se, Sb2 shares edges with 1 Hg and 1 Sb, and corners with 2 Fe and 1 Sb (Sb–Se–Sb 100°). That count leaves out C.", "The strongest bonds, judged by their lengths, form layers, and the shortest contact between those is H–H at 2.54 Å. Between atoms other than H it is C–C at 3.56 Å.", "The formation energy is relative to N₂ molecules, H₂ molecules, solid Hg, ferromagnetic bcc Fe, rhombohedral Sb, graphite and trigonal Se.", "The HgSe in the mixture lies 24 meV per atom below its usual form, which is in space group F-43m (COD 9000047).", "The relaxed crystal is itself among the listed phases, and the Materials Project or the COD lists a sample in its space group.", "The band gap is direct, at a point near k = (0.33, 0, 0.33). The valence bands are as high at the zone-boundary point k = (0.5, −0.5, 0), to within 0.01 eV. The conduction bands are as low at a point near k = (0.3, 0, −0.2), to within 0.01 eV. Here k is in the reciprocal axes of the conventional cell."]}, "run_times": {"relaxation_and_ground_state": ["The learned potential PET-OMat, first guess at the structure, which DFT may not use (74 atoms): 30 s on 4 vCPUs (AMD EPYC).", "r²SCAN+rVV10 single point, 24 runs: from 12 s (74 atoms, 12 k-points, spin-polarised, light settings) to 63 s (74 atoms, 12 k-points, spin-polarised) on 16 vCPUs (AMD EPYC), summing to 12 min.", "r²SCAN+rVV10 relaxation, 4 runs (74 atoms, spin-polarised): from 98 s (12 k-points, 11 steps) to 3.6 min (24 k-points, 14 steps) on 16 vCPUs, summing to 8.8 min.", "r²SCAN+rVV10 single point with band energies, 3 runs (74 atoms, spin-polarised): from 54 s (12 k-points, bands at 15 k-points) to 4.2 min (48 k-points, bands at 74 k-points) on 16 vCPUs (AMD EPYC), summing to 9.2 min.", "r²SCAN+rVV10+SOC single point with band energies (74 atoms, 12 k-points, bands at 15 k-points): 3.3 min on 16 vCPUs (AMD EPYC).", "Together these used 9.0 vCPU-hours."]}}